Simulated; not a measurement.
{"formula": "SrZn(AsO4)(OH)", "space_group": "P2_12_12_1", "property": "Pockels effect", "method": {"name": "r²SCAN perturbation theory for χ⁽²⁾, the Raman tensors, the Born charges and the vibrations at Γ, in a clamped cell at 0 K and at low optical frequency", "program": "The DFT code, with our own scripts for combining those by Veithen, Gonze and Ghosez's formula", "known_error": "In our tests on ten bulk crystals with gaps over 1.5 eV in r²SCAN, a main entry was typically 16% from the measured one and 0.6 to 1.3 times it, but three or four times off against films of AlN and GaN, and other entries were rougher."}, "notes": ["r is in Voigt's notation, with x, y and z along a, b and c. Symmetry gives the entries that aren't listed, and all change sign in the inverted crystal.", "Each largest value is over all polarisations of the light and directions of the field. The field's sense, which isn't given, is the one that makes r positive, and its parts' signs follow that.", "A field E changes the refractive index n by −n³rE/2.", "The groups that contain hydrogen are held in one orientation here. In a real crystal such groups often turn or are disordered, which can average their share of the effect away.", "r²SCAN can make the gap of an oxide of Zn far too narrow and the electrons' response too large, as in our tests it made ZnO's d₃₃ three times what Zu et al. (arXiv:2304.14532) measured.", "The remaining notes are on the crystal's structure and ground state.", "The gap in r²SCAN is typically 20 to 30% too narrow, by our tests."], "values": {"largest_r_pm_per_V": 0.34, "largest_n3r_pm_per_V": 1.95, "largest_n3r_over_the_permittivity_along_the_field_pm_per_V": 0.21, "of_the_largest_r": {"light_polarised": "at θ = 45° from z and φ = 90° from x", "field": "along a", "electrons_part_pm_per_V": -0.07, "ions_part_pm_per_V": 0.41, "clamped_permittivity_along_the_field": 9.15, "vibrations_that_give_most": [{"frequency_cm-1": 67, "part_pm_per_V": 0.31, "kinetic_energy": "74% on Zn and 15% on Sr"}, {"frequency_cm-1": 157, "part_pm_per_V": -0.24, "kinetic_energy": "31% on O, 30% on As, 21% on Zn and 17% on Sr"}, {"frequency_cm-1": 777, "part_pm_per_V": 0.21, "kinetic_energy": "84% on O and 15% on As"}]}, "r_pm_per_V": {"r41": -0.34, "r63": -0.19, "r52": -0.17}, "electrons_parts_pm_per_V": {"r41": 0.07, "r63": 0.07, "r52": 0.07}, "ions_parts_pm_per_V": {"r41": -0.41, "r63": -0.26, "r52": -0.25}, "refractive_indices_for_light_polarised": {"along a": 1.78, "along b": 1.778, "along c": 1.8}}, "structure": {"cell": {"a": 6.035, "b": 7.656, "c": 9.276}, "sites": [["Sr", "4a", 0.0278, 0.1341, 0.1687], ["Zn", "4a", 0.2345, 0.268, 0.5094], ["H", "4a", 0.0144, 0.0031, 0.4917], ["As", "4a", 0.0136, 0.6217, 0.6841], ["O", "4a", 0.005, 0.1115, 0.4365], ["O", "4a", 0.0096, 0.9462, 0.9293], ["O", "4a", 0.0671, 0.7917, 0.5728], ["O", "4a", 0.2288, 0.1457, 0.725], ["O", "4a", 0.2392, 0.6078, 0.7931]], "relaxed_in": "r²SCAN", "starting_structure": "a calculated one from the Materials Project"}, "ground_state": {"method": "r²SCAN", "program": "dft", "energy_above_hull_meV_per_atom": 0, "magnetic_order": "none"}, "notes_on_the_results": {"notes": ["The electrons' response keeps r²SCAN's own gap, which is about 3.5 eV on its k-mesh, though a mesh can miss the band edges. The cell is clamped, as above its acoustic resonances, so the part that a piezoelectric strain adds is left out.", "An assumed error of 0.06 eV/Å² in the force constants could change the largest r by about 0.05 pm/V.", "The product n³r is largest for about the same light and field as r.", "The ratio of n³r to the clamped permittivity along the field is largest for about the same light and field as r."]}, "run_times": {"this_property": ["r²SCAN DFPT Raman tensors and χ⁽²⁾ with their ground state (36 atoms, 12 k-points, 60-point k-mesh for the density and further k-points of its own for the field's response): 3.8 min on 16 vCPUs (Intel Xeon).", "r²SCAN DFPT Γ-point phonons, permittivity and Born charges with their ground state (36 atoms, 24 k-points, further k-points of its own for the field's response): 3.8 min on 16 vCPUs (Intel Xeon).", "Together these used 2.0 vCPU-hours."]}}